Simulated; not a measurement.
{"formula": "LaIn2GaBr6", "space_group": "R3", "property": "orbital make-up of the electronic states", "method": {"name": "r²SCAN+rVV10, with Löwdin's projections of the states", "program": "our DFT code", "known_error": "In our tests on 61 crystals, our DFT code and VASP agreed within 0.05 eV on a centre and 1 point on a share nine times in ten, but another choice of orbitals often changes a share by 10 to 60% of itself, and typically moves a centre by 0.1 eV, or by 0.3 for an early metal's d and 0.7 for a metal's p."}, "notes": ["Our DFT code projects the states on free atoms' orbitals, made orthogonal by Löwdin's method, and our own script averages over energy, so counts and shares are approximate.", "A shell's centre is the mean energy of the middle 80% of its filled states, over all its element's atoms, and its marks are the means around their 10% and 90% points. Its count includes its share of the bonds, so a formally empty shell has one too.", "Energies are from the valence-band top, and states are counted down to −12 eV, or −17 for La 5d, In 5s, In 5p, Ga 4s, Ga 4p and Br 4p. A shell may have gaps between its marks, so its centre is a mean and needn't be a level. Weight in a distant band can pull a mark far out, and the centre too.", "The shares of the highest filled and the lowest empty state are means over any states that are degenerate with them. Those within 0.3 eV can differ, since a flatter band nearby can outweigh that state.", "The rest of the states lies in shells that aren't named, such as most elements' outer s, or in no orbital, as between the atoms. Most metals' empty p shells aren't projected on, so their neighbours' counts and shares take in part of that weight.", "The d shell of La is wide enough to take in part of the neighbours' states, so its weight in the filled states can be too high.", "The f shell of La is empty in the free atom, so its count is mixed in from other states, and its weight in the filled states depends much on the projection.", "r²SCAN puts the empty f levels of La too low, so their share of the lowest empty states can be too high.", "These states are calculated without spin–orbit coupling, which would split Br 4p and In 5p.", "The remaining notes are on the crystal's structure and ground state.", "The gap of a halide in r²SCAN+rVV10 is typically 25 to 35% too narrow, by our tests."], "caution": "The crystal's structure or ground state is in some doubt; see the notes after the results.", "values": {"filled_shells": {"La 5d": {"electrons_per_atom": 1.6, "centre_eV": null, "lower_mark_eV": null, "upper_mark_eV": -1.2}, "La 4f": {"electrons_per_atom": 0.2, "centre_eV": -1.74, "lower_mark_eV": -3.0, "upper_mark_eV": -0.4}, "In 5s": {"electrons_per_atom": 1.9, "centre_eV": -2.28, "lower_mark_eV": -4.4, "upper_mark_eV": -0.3}, "In 5p": {"electrons_per_atom": 0.8, "centre_eV": null, "lower_mark_eV": null, "upper_mark_eV": -1.5}, "Ga 4s": {"electrons_per_atom": 1.9, "centre_eV": -3.09, "lower_mark_eV": -4.9, "upper_mark_eV": -0.3}, "Ga 4p": {"electrons_per_atom": 0.9, "centre_eV": null, "lower_mark_eV": null, "upper_mark_eV": -2.0}, "Br 4p": {"electrons_per_atom": 5.4, "centre_eV": -2.32, "lower_mark_eV": -3.7, "upper_mark_eV": -1.1}}, "shares_within_0.3_eV_of_the_valence_band_top_percent": {"Br 4p": 52, "In 5s": 28, "Ga 4s": 15, "La 5d": 2, "In 5p": 1, "La 4f": 1, "the rest": 1}, "shares_within_0.3_eV_of_the_conduction_band_bottom_percent": {"La 4f": 83, "In 5p": 6, "Ga 4p": 4, "La 5d": 3, "Br 4p": 1, "the rest": 2}, "shares_of_the_highest_filled_state_percent": {"Br 4p": 54, "In 5s": 25, "Ga 4s": 18, "La 4f": 1, "the rest": 2}, "shares_of_the_lowest_empty_state_percent": {"La 4f": 34, "In 5p": 28, "Ga 4p": 26, "Br 4p": 3, "In 5s": 2, "the rest": 5}}, "structure": {"cell": {"a": 8.24, "c": 18.194}, "sites": [["La", "3a", 0, 0, 0], ["In", "3a", 0, 0, 0.2335], ["In", "3a", 0, 0, 0.7175], ["Ga", "3a", 0, 0, 0.4869], ["Br", "9b", 0.0157, 0.4108, 0.2603], ["Br", "9b", 0.054, 0.6488, 0.7723]], "relaxed_in": "r²SCAN+rVV10", "starting_structure": "a calculated one from the Alexandria database"}, "ground_state": {"method": "r²SCAN+rVV10", "program": "our DFT code", "energy_above_hull_meV_per_atom": 114, "magnetic_order": "none"}, "notes_on_the_results": {"notes": ["Part of La 5d lies far down, among the s bands, which pull its lower mark down to −13.5 eV, and can pull its centre too, which comes out at −3.78 eV, so neither is given as a value.", "Part of In 5p lies far down, among the s bands, which pull its lower mark down to −14.5 eV, and can pull its centre too, which comes out at −4.19 eV, so neither is given as a value.", "Part of Ga 4p lies far down, among the s bands, which pull its lower mark down to −14.4 eV, and can pull its centre too, which comes out at −4.61 eV, so neither is given as a value.", "The remaining notes are on the crystal's structure and ground state.", "The crystal's relaxation moved far from the starting structure."]}, "run_times": {"this_property": ["Our DFT code, r²SCAN+rVV10 single point with density of states (10 atoms, 4×4×4 k-mesh, 9×9×9 k-mesh for the density of states): 47 s on 16 vCPUs (Intel Xeon)."]}}